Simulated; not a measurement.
{"formula": "Sr4IrSn", "space_group": "C2/c", "property": "Mössbauer parameters", "of": {"nucleus": "119Sn"}, "method": {"name": "r²SCAN", "program": "dft", "known_error": "In our tests its isomer shifts missed 27 measured ones by 0.12 mm/s on average, and its splittings were typically a quarter off, and too large for tin(II)."}, "notes": ["The parameters are for atoms at rest. Velocities are for the γ ray of 23.87 keV. The splitting has the sign of eQVzz, for the excited level's tabulated quadrupole moment Q of −132 mb (Stone, IAEA, INDC(NDS)-0833, 2021).", "The hyperfine field rests on the calculated magnetic order, leaves out its orbital and dipolar parts, and isn't given as a value. At Sb in Pd₂MnSb it was 15% too large (Phys. Rev. C 13, OSTI 7362589).", "The isomer shift is against CaSnO₃ or SnO₂, from the density at the nucleus by a straight line that is fitted to the measured shifts of 27 sites. How well it ranks similar crystals hasn't been tested.", "Spin–orbit coupling is left out, which can move the gradients at and beside Ir and Sn. In our tests it moved some heavy elements' by next to nothing, and Bi's in Bi₂Se₃ by over half.", "The gradients are those of the magnetic state, whose order, uneven filling of the orbitals or slight distortion can give a site a gradient or an asymmetry that the structure's symmetry forbids."], "caution": "The crystal's structure or ground state is in some doubt; see the notes after the results.", "values": {"sites": {"Sn": {"isomer_shift_mm_per_s": 1.96, "quadrupole_splitting_mm_per_s": -1.14, "Vzz_1e21_V_per_m2": 13.7, "asymmetry": 0.18, "Vzz_axis": "at 61° to its shortest bond (to Sr)", "contact_hyperfine_field_T": null}}}, "structure": {"cell": {"a": 9.788, "b": 14.618, "c": 6.744, "beta": 117.95}, "sites": [["Sr", "8f", 0.1144, 0.1672, 0.0745], ["Sr", "8f", 0.2153, 0.4374, 0.3104], ["Ir", "4e", 0, 0.0007, 0.25], ["Sn", "4e", 0, 0.6357, 0.25]], "relaxed_in": "r²SCAN", "starting_structure": "a calculated one from the Alexandria database"}, "ground_state": {"method": "r²SCAN", "program": "dft", "energy_above_hull_meV_per_atom": 89, "magnetic_order": "ferromagnetic", "kind_of_order_is_decided_in_this_method": false}, "notes_on_the_results": {"notes": ["At Sn the calculation gives a contact hyperfine field of +8.2 T, counted as positive along the crystal's net spin moment.", "By Löwdin's projections, Sn's valence shell holds 1.35 s and 3.29 p electrons, of which the p orbital along the axis of Vzz holds 1.02 electrons, and the two across it 1.13 each on average. These counts move charge from anions to cations, so they compare only between sites with like neighbours, and to about 0.03 electron. In our tests an imbalance of under 0.2 electron followed the gradient poorly. In a few test crystals an s electron was worth about +3.6 mm/s of shift, and a p electron −0.4.", "The remaining notes are on the crystal's structure and ground state.", "The magnetic order is undecided, since a rougher run with opposed spins, which are slight within the atomic spheres, ended near or below parallel spins and wasn't followed up. DFT often gives a metal weak moments that the real one lacks, so this one's may not be real."]}, "run_times": {"this_property": ["r²SCAN single point with electric field gradients, 2 runs (12 atoms, spin-polarised): 85 s (240 k-points) and 88 s (490 k-points) on 16 vCPUs (AMD EPYC).", "r²SCAN single point (12 atoms, 240 k-points, spin-polarised): 1.7 min on 16 vCPUs (AMD EPYC).", "Together these used 74 vCPU-minutes."]}}